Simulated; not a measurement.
{"title": "an adsorbed RhBr₂ taking Br from the terrace, and leaving as RhBr₃, on Rh(111) with 1 Br on the cell's terrace", "sort": "a metal adatom's uptake of a ligand, and its desorption", "process": "chemical etching, by neutral molecules or atoms in a vacuum, with no ions, light or solvent", "equation": "*RhBr₂ + *Br → RhBr₃(g)", "notation": "A star marks an atom or group that is bound to the metal, and (g) one molecule in the gas. The adatom is written with every ligand that touches it, whether or not that also touches the terrace.", "surface": "Rh(111), with one Rh adatom as *RhBr₂, and 1 further Br on the terrace in each cell (1.0 per nm²). A learned potential relaxed 240 arrangements, and DFT 3 of the lowest that have just those ligands on the adatom, a further Br near it and a whole terrace. The lowest that kept those ligands and the terrace in DFT is used, and another form may be lower.", "series": [{"series": "A metal's adatom takes a ligand from the terrace and desorbs (the element that it takes: Br; the atoms of that element that it already has: 2; its other ligands, which are O atoms: 0; the atoms of that element on the cell's terrace: 1)", "what_changes": "the metal and its face", "here": "Rh on Rh(111)"}, {"series": "A metal's adatom takes a ligand from the terrace and desorbs (the metal and its face: Rh on Rh(111); the atoms of that element that it already has: 2; its other ligands, which are O atoms: 0; the atoms of that element on the cell's terrace: 1)", "what_changes": "the element that it takes", "here": "Br"}, {"series": "A metal's adatom takes a ligand from the terrace and desorbs (the metal and its face: Rh on Rh(111); the element that it takes: Br; its other ligands, which are O atoms: 0; the atoms of that element on the cell's terrace: 1)", "what_changes": "the atoms of that element that it already has", "here": 2}, {"series": "A metal's adatom takes a ligand from the terrace and desorbs (the metal and its face: Rh on Rh(111); the element that it takes: Br; the atoms of that element that it already has: 2; its other ligands, which are O atoms: 0)", "what_changes": "the atoms of that element on the cell's terrace", "here": 1}], "method": {"slab": "The slab was cut from the bulk crystal, with 4 atomic layers. The lowest 2 are held at the bulk's places. For this record DFT relaxed all but the 32 held atoms of the slab's 68 (Rh₆₅Br₃), in a periodic cell of 10.71 by 10.71 Å at 120° (0.99 nm²) that is 22.5 Å high.", "dft": "Plane-wave PAW DFT, with a cutoff of 510 eV (around which the plane waves fade out), a 3×3 mesh of k-points centred on Γ, Gaussian smearing of 0.2 eV and a dipole correction. Each gas is one molecule in a box, at the same cutoff. Structures were converged on r²SCAN+rVV10's own forces, to 0.03 eV/Å unless a doubt says otherwise, by our optimiser, in which a learned potential only chooses the next point. Each energy is then a single point with a search for lower electronic states, magnetic ones included. That search keeps the metal's magnetic order.", "search": "Paths were searched with the potential PET-MAD (PET-MAD-S 1.6, learned from r²SCAN without spin), with D3(BJ) added. From 2 choices of reacting atoms it relaxed 95 poses with the bonds half made, tried to climb from 6 of them to saddles, and drove the bonds from 10 other starts, and found 11 paths, repeats included. The choices were of these sorts: with Br pulled along the terrace; with Br pulled off the terrace. 4 of the lowest paths were then tried in DFT. Each saddle has a negative curvature in DFT, and was followed down on both sides. A lower path, or another reaction altogether, may exist. Beside those counts, a second search from 26 new starts, with another learned potential, offered DFT two further paths. A further search with the first potential set a terrace's Br down all around the group, and pulled it in from 8 places where it came to rest. That gave no path, or none that looked clearly better, for DFT to follow. The path from those searches leaves out a move of over 1 Å on the terrace. So a learned potential tried 263 hops, turns and uptakes, in search of a whole route, with any minima that the terrace's symmetry or an exchange of like atoms relates taken as one. DFT sized 3 routes, by a few steps of relaxation at new minima, and across the proposed modes of new saddles. The record gives the best that DFT then followed, with each saddle converged and followed down on both sides. Not every saddle's vibrations were calculated, and at those without, only a few directions were tested for a second negative curvature.", "zero_point_terms": "They are harmonic, from the vibrations of 9 atoms at and around the reacting bonds, with all the others held.", "warnings": "The optimiser's points go through the program's interface for dynamics, which can warn of a trajectory's energy whenever the search jumps to an unrelated structure. A real change of electronic state at a given structure shows against its single point, and is then listed as a doubt."}, "known_errors": ["This sort of step hasn't been checked against measurements. In a related check of 14 measured bonds of H, O, Cl and I atoms to metals, r²SCAN+rVV10 overbound by a mean 12% (28% in the four with a halogen), where RPBE erred by 5%.", "In 25 such steps whose site and path were searched again, from other seeds and harder, the barrier moved by a mean 0.09 eV (16%). It fell by 0.1 to 0.2 eV in four, and rose by 0.1 to 0.5 eV in six. ", "Energies are electronic ones, extrapolated to no smearing, with no zero-point, thermal or entropy terms and no spin–orbit coupling. They hold for this slab and coverage, and the slab's size wasn't varied for this case.", "The adatom stands for one that a step edge, an ion or earlier etching has supplied, and the cost of making it isn't included. Real metals often etch through a thicker reacted layer, or as dimers and trimers, which weren't calculated."], "doubts": ["The leaving molecule has an open shell, for which semilocal DFT without spin–orbit coupling is less sure. That bears only on the energies to the gas.", "Some of these results are doubtful; see the notes after them."], "reacting_bonds": {"mechanism_searched": "The adatom binds one more Br, which may also stay bound to the terrace. The path ends at the adsorbed RhBr₃, if that has a minimum, and the desorption is then given only as an energy.", "bonds_to_form": ["Rh65–Br68"], "bonds_free_to_break_or_stay": ["Rh58–Br68", "Rh62–Br68", "Rh63–Br68"]}, "outcome": "4 saddles were found on the path. The step's largest rise is from the surface before the step to the products apart. The path's end is barely a minimum, and would hardly last. At the path's end the new ligand is on 3 terrace atoms.", "values": [{"quantity": "barrier", "definition": "The energy of saddle 4 less that of the surface before the step. It's the path's largest rise from a minimum to a later saddle.", "eV": {"r²SCAN+rVV10": 0.29, "rev-vdW-DF2": 0.24, "RPBE": 0.22}, "agreement": "The slab's 2 methods with dispersion span 0.05 eV, or 17% of r²SCAN+rVV10's value.", "zero_point_term_to_add_eV": {"r²SCAN+rVV10": -0.01}}, {"quantity": "reverse barrier", "definition": "The energy of saddle 4 less that of the path's end. It's the largest such rise on the way back from the path's end, from a minimum that has the new bond, and before any clearly lower one that lacks it.", "eV": {"r²SCAN+rVV10": 0.01, "rev-vdW-DF2": 0.0, "RPBE": 0.01}, "agreement": "The slab's 2 methods with dispersion span 0.01 eV.", "zero_point_term_to_add_eV": {"r²SCAN+rVV10": 0.0}}, {"quantity": "largest rise", "definition": "Each method's own largest rise from one state to a later one, between the reactants and the products, among the states that it calculated. In r²SCAN+rVV10 it's from the surface before the step to the products apart.", "eV": {"r²SCAN+rVV10": 6.12, "rev-vdW-DF2": 5.64, "RPBE": 3.6}, "agreement": "The slab's 2 methods with dispersion span 0.48 eV, or 8% of r²SCAN+rVV10's value.", "zero_point_term_to_add_eV": {"r²SCAN+rVV10": -0.03}}, {"quantity": "reaction energy", "definition": "The energy of the products apart less that of the surface before the step. It's negative where the step releases energy. The surface after was relaxed from an earlier path's end, and may not be in its lowest form.", "eV": {"r²SCAN+rVV10": 6.12, "rev-vdW-DF2": 5.64, "RPBE": 3.59}, "agreement": "The slab's 2 methods with dispersion agree on the sign, and span 0.48 eV, or 8% of r²SCAN+rVV10's value. RPBE, without dispersion, has the same sign as r²SCAN+rVV10.", "zero_point_term_to_add_eV": {"r²SCAN+rVV10": -0.03}}, {"quantity": "reaction energy before anything leaves", "definition": "The energy of the path's end less that of the surface before the step. The path's end may not be the adsorbed product's lowest form.", "eV": {"r²SCAN+rVV10": 0.28, "rev-vdW-DF2": 0.24, "RPBE": 0.21}, "zero_point_term_to_add_eV": {"r²SCAN+rVV10": -0.01}}, {"quantity": "desorption energy of what leaves", "definition": "The energy of the products apart less that of the path's end. It includes the surface's relaxation afterwards, and no barrier to it was searched for. The path's end may not be the adsorbed product's lowest form.", "eV": {"r²SCAN+rVV10": 5.83, "rev-vdW-DF2": 5.4, "RPBE": 3.38}, "agreement": "The slab's 2 methods with dispersion agree on the sign, and span 0.43 eV, or 7% of r²SCAN+rVV10's value. RPBE, without dispersion, has the same sign as r²SCAN+rVV10.", "zero_point_term_to_add_eV": {"r²SCAN+rVV10": -0.02}}], "rate_constants": {"about": "log₁₀ of rates in s⁻¹ over one saddle at one site, by harmonic transition-state theory. Each takes its method's energies, and r²SCAN+rVV10's quantum vibrations of the atoms that the zero-point terms cover, with those under 50 cm⁻¹ raised to that. The spread is that of the methods with dispersion. It isn't the whole error, since tunnelling, other paths, anharmonic motion and the other atoms' entropy are left out. None is given where a barrier is too low for the theory, or from a molecule that the method binds by under 3kT. They haven't been checked against measurements, and aren't rates of growth or etching.", "tables": [{"of": "From the surface before the step over saddle 4. The products lie above this saddle, so the whole step can be far slower.", "rates": [{"celsius": 25, "log10_per_second": {"r²SCAN+rVV10": 7.5, "rev-vdW-DF2": 8.4, "RPBE": 8.8}, "spread_in_decades": 0.9}, {"celsius": 250, "log10_per_second": {"r²SCAN+rVV10": 9.7, "rev-vdW-DF2": 10.2, "RPBE": 10.4}, "spread_in_decades": 0.5}, {"celsius": 600, "log10_per_second": {"r²SCAN+rVV10": 10.8, "rev-vdW-DF2": 11.1, "RPBE": 11.2}, "spread_in_decades": 0.3}]}]}, "notes": ["A separate search found no form of the adsorbed product that lies more than 0.05 eV below the path's end in r²SCAN+rVV10.", "In rev-vdW-DF2 the atoms' moments differ much from r²SCAN+rVV10's in the surface before the step, the surface after the step, saddle 1, saddle 2, intermediate 2, saddle 3, saddle 4 and the path's end.", "In RPBE the atoms' moments differ much from r²SCAN+rVV10's in the surface before the step, the surface after the step, saddle 1, saddle 2, intermediate 2, saddle 3, saddle 4 and the path's end."], "states": {"about": "All of these are r²SCAN+rVV10's, unless a key names another method. An atom's number is its place in the cell, and a bonded neighbour is any atom within about 1.3 times the sum of the covalent radii, which at a saddle can be a mere contact. Energies count from the surface before the step, with any arriving gas far away. An imaginary wavenumber is from DFT's curvature along a direction that the optimiser's model gave, so its size is a lower limit. Atoms' moments are Hirshfeld's. Where a molecule has no bound empty level, its LUMO is a state of its box. A d band's centre is taken from 10 eV below the Fermi level to 5 eV above. The dipole is the whole cell's, and is positive where its positive end is on top.", "in_order": [{"state": "the surface before the step", "is": "a minimum", "energy_eV": 0.0, "lengths_Å": {"Rh65–Br68": 4.47, "Rh58–Br68": 5.91, "Rh62–Br68": 3.71, "Rh63–Br68": 4.58}, "bonded_neighbours_Å": {"Rh58": "9 Rh at 2.64 to 2.67", "Rh62": "9 Rh at 2.63 to 2.70", "Rh63": "9 Rh at 2.63 to 2.68", "Rh65": "Br66 2.42, Br67 2.49, Rh56 2.49, Rh57 2.58, Rh53 2.70", "Br68": "Rh50 2.54, Rh51 2.56, Rh55 2.56"}, "bader_charges_e": {"Rh58": -0.03, "Rh62": -0.03, "Rh63": -0.04, "Rh65": 0.19, "Br68": -0.29}, "moments_muB": {"cell": 2.63, "Rh58": -0.42, "Rh62": -0.39, "Rh63": -0.38, "Rh65": -0.03, "Br68": -0.01}, "work_function_eV": 4.86, "d_band_centres_from_the_fermi_level_eV": {"Rh58": -2.0, "Rh62": -1.99, "Rh63": -2.02, "Rh65": -1.57}, "cell's_moment_by_method_muB": {"r²SCAN+rVV10": 2.6, "rev-vdW-DF2": 0.0, "RPBE": 0.0}, "dipole_e_Å": 0.2}, {"state": "the path's start", "is": "a minimum", "energy_eV": 0.0, "lengths_Å": {"Rh65–Br68": 4.47, "Rh58–Br68": 5.91, "Rh62–Br68": 3.71, "Rh63–Br68": 4.58}}, {"state": "saddle 1", "is": "a saddle", "energy_eV": 0.15, "lengths_Å": {"Rh65–Br68": 4.96, "Rh58–Br68": 5.18, "Rh62–Br68": 3.08, "Rh63–Br68": 4.1}, "angles_deg": {"Rh58–Br68–Rh65": 111, "Rh62–Br68–Rh65": 117, "Rh63–Br68–Rh65": 81}, "imaginary_wavenumber_per_cm": 47, "bonded_neighbours_Å": {"Rh58": "9 Rh at 2.64 to 2.67", "Rh62": "9 Rh at 2.65 to 2.70", "Rh63": "9 Rh at 2.63 to 2.69", "Rh65": "Br66 2.42, Br67 2.50, Rh56 2.49, Rh57 2.59, Rh53 2.71", "Br68": "Rh50 2.50, Rh51 2.50"}, "bader_charges_e": {"Rh58": -0.03, "Rh62": 0.01, "Rh63": -0.03, "Rh65": 0.19, "Br68": -0.31}, "moments_muB": {"cell": 2.32, "Rh58": -0.43, "Rh62": -0.35, "Rh63": -0.39, "Rh65": -0.02, "Br68": -0.02}, "work_function_eV": 4.91, "dipole_e_Å": 0.17, "other_bonds_since_the_reactants": "Rh55–Br68 parted"}, {"state": "intermediate 1", "is": "a minimum", "energy_eV": 0.06, "lengths_Å": {"Rh65–Br68": 5.42, "Rh58–Br68": 4.58, "Rh62–Br68": 2.56, "Rh63–Br68": 3.75}, "other_bonds_since_the_reactants": "Rh55–Br68 parted"}, {"state": "saddle 2", "is": "a saddle", "energy_eV": 0.15, "lengths_Å": {"Rh65–Br68": 5.3, "Rh58–Br68": 4.18, "Rh62–Br68": 2.5, "Rh63–Br68": 3.24}, "angles_deg": {"Rh58–Br68–Rh65": 124, "Rh62–Br68–Rh65": 122, "Rh63–Br68–Rh65": 85}, "imaginary_wavenumber_per_cm": 46, "bonded_neighbours_Å": {"Rh58": "9 Rh at 2.64 to 2.69", "Rh62": "Br68 2.50, 9 Rh at 2.64 to 2.72", "Rh63": "9 Rh at 2.62 to 2.74", "Rh65": "Br66 2.42, Br67 2.49, Rh56 2.49, Rh57 2.58, Rh53 2.71", "Br68": "Rh62 2.50, Rh51 2.50"}, "bader_charges_e": {"Rh58": -0.03, "Rh62": 0.04, "Rh63": 0.0, "Rh65": 0.19, "Br68": -0.32}, "moments_muB": {"cell": 2.18, "Rh58": -0.43, "Rh62": -0.19, "Rh63": -0.42, "Rh65": -0.01, "Br68": -0.02}, "work_function_eV": 4.91, "dipole_e_Å": 0.17, "other_bonds_since_the_reactants": "Rh50–Br68 and Rh55–Br68 parted"}, {"state": "intermediate 2", "is": "a minimum", "energy_eV": 0.01, "lengths_Å": {"Rh65–Br68": 5.27, "Rh58–Br68": 3.71, "Rh62–Br68": 2.55, "Rh63–Br68": 2.56}, "bonded_neighbours_Å": {"Rh58": "9 Rh at 2.63 to 2.70", "Rh62": "Br68 2.55, 9 Rh at 2.62 to 2.75", "Rh63": "Br68 2.56, 9 Rh at 2.63 to 2.76", "Rh65": "Br66 2.42, Br67 2.49, Rh56 2.49, Rh57 2.58, Rh53 2.72", "Br68": "Rh62 2.55, Rh51 2.56, Rh63 2.56"}, "bader_charges_e": {"Rh58": -0.02, "Rh62": 0.04, "Rh63": 0.04, "Rh65": 0.19, "Br68": -0.3}, "moments_muB": {"cell": 2.34, "Rh58": -0.43, "Rh62": -0.21, "Rh63": -0.23, "Rh65": 0.0, "Br68": -0.02}, "work_function_eV": 4.86, "dipole_e_Å": 0.2, "other_bonds_since_the_reactants": "Rh50–Br68 and Rh55–Br68 parted"}, {"state": "saddle 3", "is": "a saddle", "energy_eV": 0.16, "lengths_Å": {"Rh65–Br68": 4.78, "Rh58–Br68": 3.09, "Rh62–Br68": 2.51, "Rh63–Br68": 2.51}, "angles_deg": {"Rh58–Br68–Rh65": 55, "Rh62–Br68–Rh65": 71, "Rh63–Br68–Rh65": 110}, "imaginary_wavenumber_per_cm": 47, "bonded_neighbours_Å": {"Rh58": "9 Rh at 2.64 to 2.71", "Rh62": "Br68 2.51, 9 Rh at 2.64 to 2.73", "Rh63": "Br68 2.51, 9 Rh at 2.65 to 2.74", "Rh65": "Br66 2.42, Br67 2.49, Rh56 2.49, Rh57 2.58, Rh53 2.71", "Br68": "Rh63 2.51, Rh62 2.51"}, "bader_charges_e": {"Rh58": 0.02, "Rh62": 0.04, "Rh63": 0.04, "Rh65": 0.19, "Br68": -0.32}, "moments_muB": {"cell": 2.23, "Rh58": -0.38, "Rh62": -0.19, "Rh63": -0.2, "Rh65": 0.0, "Br68": -0.02}, "work_function_eV": 4.91, "dipole_e_Å": 0.17, "other_bonds_since_the_reactants": "Rh50–Br68, Rh51–Br68 and Rh55–Br68 parted"}, {"state": "intermediate 3", "is": "a minimum", "energy_eV": 0.07, "lengths_Å": {"Rh65–Br68": 4.26, "Rh58–Br68": 2.57, "Rh62–Br68": 2.56, "Rh63–Br68": 2.56}, "other_bonds_since_the_reactants": "Rh50–Br68, Rh51–Br68 and Rh55–Br68 parted"}, {"state": "saddle 4", "is": "a saddle", "energy_eV": 0.29, "lengths_Å": {"Rh65–Br68": 2.77, "Rh58–Br68": 2.52, "Rh62–Br68": 2.69, "Rh63–Br68": 3.75}, "angles_deg": {"Rh58–Br68–Rh65": 95, "Rh62–Br68–Rh65": 120, "Rh63–Br68–Rh65": 140}, "imaginary_wavenumber_per_cm": 26, "bonded_neighbours_Å": {"Rh58": "Br68 2.52, 9 Rh at 2.62 to 2.76", "Rh62": "9 Rh at 2.63 to 2.75, Br68 2.69", "Rh63": "9 Rh at 2.63 to 2.70", "Rh65": "Br67 2.44, Br66 2.53, Br68 2.77, Rh56 2.51, Rh53 2.62, Rh57 2.65", "Br68": "Rh58 2.52, Rh57 2.63, Rh62 2.69, Rh65 2.77"}, "bader_charges_e": {"Rh58": 0.04, "Rh62": 0.02, "Rh63": -0.03, "Rh65": 0.26, "Br68": -0.29}, "moments_muB": {"cell": 1.98, "Rh58": -0.23, "Rh62": -0.27, "Rh63": -0.45, "Rh65": -0.07, "Br68": -0.02}, "work_function_eV": 5.06, "dipole_e_Å": 0.09, "other_bonds_since_the_reactants": "Rh57–Br68 formed, and Rh49–Br67, Rh50–Br68, Rh51–Br68, Rh53–Br67 and Rh55–Br68 parted"}, {"state": "the path's end", "is": "a minimum", "energy_eV": 0.28, "lengths_Å": {"Rh65–Br68": 2.59, "Rh58–Br68": 2.53, "Rh62–Br68": 2.81, "Rh63–Br68": 3.85}, "bonded_neighbours_Å": {"Rh58": "Br68 2.53, 9 Rh at 2.63 to 2.75", "Rh62": "9 Rh at 2.64 to 2.74, Br68 2.81", "Rh63": "9 Rh at 2.64 to 2.70", "Rh65": "Br67 2.45, Br66 2.59, Br68 2.59, Rh56 2.56, Rh53 2.58, Rh57 2.65", "Br68": "Rh58 2.53, Rh65 2.59, Rh57 2.65, Rh62 2.81"}, "bader_charges_e": {"Rh58": 0.04, "Rh62": 0.01, "Rh63": -0.03, "Rh65": 0.27, "Br68": -0.29}, "moments_muB": {"cell": 2.22, "Rh58": -0.23, "Rh62": -0.32, "Rh63": -0.46, "Rh65": 0.1, "Br68": -0.01}, "work_function_eV": 5.09, "dipole_e_Å": 0.07, "other_bonds_since_the_reactants": "Rh57–Br68 formed, and Rh49–Br67, Rh50–Br68, Rh51–Br68, Rh53–Br67 and Rh55–Br68 parted"}, {"state": "the surface after the step", "is": "a minimum", "bonded_neighbours_Å": {"Rh58": "9 Rh at 2.66 to 2.68", "Rh62": "9 Rh at 2.66 to 2.68", "Rh63": "9 Rh at 2.66 to 2.68"}, "bader_charges_e": {"Rh58": -0.05, "Rh62": -0.05, "Rh63": -0.05}, "moments_muB": {"cell": 0.5, "Rh58": -0.46, "Rh62": -0.46, "Rh63": -0.46}, "work_function_eV": 5.22, "cell's_moment_by_method_muB": {"r²SCAN+rVV10": 0.5, "rev-vdW-DF2": 0.0, "RPBE": 0.0}, "dipole_e_Å": 0.01}, {"state": "the leaving gas", "is": "a molecule of RhBr₃", "lengths_Å": {"Rh65–Br68": 2.31}, "bonded_neighbours_Å": {"Rh65": "Br68 2.31, Br66 2.31, Br67 2.31", "Br68": "Rh65 2.31"}, "bader_charges_e": {"Rh65": 0.71, "Br68": -0.19}, "moments_muB": {"molecule": 2.0, "Rh65": 1.24, "Br66": 0.29, "Br67": 0.29, "Br68": 0.18}, "homo_lumo_gap_eV": {"r²SCAN+rVV10": 0.79}}]}, "structures": {"about": "Positions in Å of the reacting groups and the atoms that hold them, with the vacuum along +z. The minima and saddles are r²SCAN+rVV10's. The slab is periodic in its plane, so two bonded atoms may be printed a cell apart.", "the path's start": "Rh49 -0.02 6.20 12.51; Rh50 9.37 8.47 12.53; Rh51 2.64 1.55 12.52; Rh52 1.31 3.85 12.53; Rh53 2.72 6.23 12.52; Rh55 5.39 1.56 12.52; Rh56 4.01 3.86 12.49; Rh57 5.34 6.22 12.51; Rh58 4.02 8.54 12.50; Rh60 6.72 3.87 12.57; Rh62 6.67 8.50 12.49; Rh63 5.34 10.82 12.49; Rh65 4.16 5.22 14.57; Br66 6.39 4.39 15.00; Br67 1.67 5.21 14.70; Br68 9.37 10.03 14.53", "saddle 1": "Rh49 -0.01 6.20 12.51; Rh50 9.38 8.48 12.53; Rh51 2.66 1.55 12.53; Rh52 1.32 3.85 12.53; Rh53 2.72 6.23 12.52; Rh55 5.38 1.55 12.49; Rh56 4.02 3.85 12.50; Rh57 5.34 6.22 12.51; Rh58 4.02 8.54 12.50; Rh60 6.71 3.86 12.57; Rh62 6.68 8.50 12.51; Rh63 5.33 10.83 12.49; Rh65 4.15 5.20 14.58; Br66 6.38 4.38 15.00; Br67 1.66 5.22 14.70; Br68 8.61 9.61 14.63", "saddle 2": "Rh49 -0.02 6.21 12.51; Rh50 9.39 8.50 12.51; Rh51 2.70 1.55 12.53; Rh52 1.32 3.86 12.53; Rh53 2.71 6.23 12.52; Rh55 5.37 1.54 12.49; Rh56 4.02 3.84 12.50; Rh57 5.34 6.22 12.51; Rh58 4.00 8.54 12.50; Rh60 6.71 3.86 12.56; Rh62 6.69 8.49 12.53; Rh63 5.32 10.84 12.49; Rh65 4.17 5.21 14.57; Br66 6.42 4.43 14.99; Br67 1.68 5.19 14.71; Br68 7.44 9.62 14.63", "saddle 3": "Rh49 -0.02 6.21 12.51; Rh50 9.39 8.51 12.49; Rh51 2.71 1.55 12.49; Rh52 1.33 3.86 12.53; Rh53 2.72 6.22 12.51; Rh55 5.36 1.54 12.49; Rh56 4.02 3.84 12.50; Rh57 5.34 6.20 12.50; Rh58 4.00 8.53 12.51; Rh60 6.71 3.86 12.56; Rh62 6.71 8.49 12.52; Rh63 5.33 10.84 12.53; Rh65 4.16 5.21 14.58; Br66 6.41 4.42 14.99; Br67 1.67 5.20 14.70; Br68 5.97 9.63 14.63", "saddle 4": "Rh49 0.00 6.20 12.50; Rh50 9.39 8.51 12.49; Rh51 2.69 1.54 12.49; Rh52 1.33 3.86 12.58; Rh53 2.68 6.20 12.52; Rh55 5.35 1.53 12.49; Rh56 4.02 3.84 12.48; Rh57 5.36 6.16 12.49; Rh58 3.99 8.55 12.53; Rh60 6.71 3.85 12.58; Rh62 6.73 8.52 12.53; Rh63 5.36 10.85 12.50; Rh65 4.00 5.23 14.57; Br66 6.21 4.08 15.00; Br67 1.77 4.33 14.98; Br68 5.19 7.74 14.59", "the path's end": "Rh49 0.00 6.20 12.50; Rh50 9.39 8.50 12.50; Rh51 2.70 1.54 12.49; Rh52 1.33 3.86 12.58; Rh53 2.66 6.20 12.53; Rh55 5.36 1.53 12.49; Rh56 4.03 3.86 12.46; Rh57 5.36 6.15 12.47; Rh58 3.99 8.54 12.53; Rh60 6.72 3.85 12.59; Rh62 6.73 8.51 12.53; Rh63 5.36 10.84 12.49; Rh65 3.97 5.31 14.57; Br66 6.12 3.94 15.00; Br67 1.97 3.95 14.98; Br68 5.08 7.65 14.64"}, "notes_on_the_results": {"doubts": ["In r²SCAN+rVV10 this slab is slightly lower with weak magnetic moments, which are probably an artefact of the functional."]}, "run_times": ["search for an adatom's site with the learned potential PET-MAD and D3(BJ), 2 runs (68 atoms): 371 to 635 s each on 16 vCPUs (Intel Xeon).", "r²SCAN+rVV10 relaxation, with the learned potential PET-MAD choosing the steps, 14 runs (64 to 68 atoms): 104 to 3,570 s each on 16 vCPUs (AMD EPYC, AMD EPYC 9755, Intel Xeon).", "r²SCAN+rVV10 single point, with a search for lower electronic states, 22 runs (64 to 68 atoms): 393 to 6,191 s each on 16 vCPUs (AMD EPYC, AMD EPYC 9755, Intel Xeon).", "r²SCAN+rVV10 relaxations of a molecule in the DFT code, from several shapes and spins (4 atoms): 2,251 s on 8 vCPUs (Intel Xeon).", "search for the step's paths with the learned potential PET-MAD and D3(BJ) (68 atoms): 310 s on 16 vCPUs (Intel Xeon).", "starts for a second search with the learned potential PET-MAD and D3(BJ) (68 atoms): 119 s on 8 vCPUs (Intel Xeon).", "searches for saddles and their ends with a learned potential, and not DFT, 6 runs (68 atoms): 29 to 82 s each on one shared H100.", "single points on a second search's paths with the learned potential PET-MAD and D3(BJ) (68 atoms): 51 s on 4 vCPUs (Intel Xeon).", "r²SCAN+rVV10 search for saddles and their ends in the DFT code, with the learned potential PET-MAD choosing the steps, 2 runs (68 atoms): 7,459 to 15,330 s each on 16 vCPUs (AMD EPYC, AMD EPYC 9755).", "r²SCAN+rVV10 relaxation of a molecule in the DFT code, with the learned potential PET-MAD choosing the steps, 2 runs (4 atoms): 145 to 293 s each on 8 vCPUs (AMD EPYC, AMD EPYC 9755).", "r²SCAN+rVV10 single point of a molecule in the DFT code, with a search for lower electronic states, 2 runs (4 atoms): 131 to 270 s each on 8 vCPUs (AMD EPYC 9755).", "rev-vdW-DF2 single point of a molecule in the DFT code, with a search for lower electronic states (4 atoms): 57 s on 8 vCPUs (AMD EPYC 9755).", "RPBE single point of a molecule in the DFT code, with a search for lower electronic states (4 atoms): 29 s on 8 vCPUs (AMD EPYC 9755).", "rev-vdW-DF2 single point, with a search for lower electronic states, 3 runs (68 atoms): 401 to 511 s each on 16 vCPUs (AMD EPYC 9755, Intel Xeon).", "RPBE single point, with a search for lower electronic states, 3 runs (68 atoms): 182 to 390 s each on 16 vCPUs (AMD EPYC, AMD EPYC 9755, Intel Xeon).", "rev-vdW-DF2 single points on 3 structures in the DFT code, with a search for lower electronic states (68 atoms): 1,079 s on 16 vCPUs (Intel Xeon).", "RPBE single points on 3 structures in the DFT code, with a search for lower electronic states (68 atoms): 527 s on 16 vCPUs (AMD EPYC).", "r²SCAN+rVV10 force constants by finite differences in the DFT code, 8 runs (64 to 68 atoms): 1,483 to 5,765 s each on 16 vCPUs (AMD EPYC, AMD EPYC 9755, Intel Xeon, Intel Xeon 6975P-C).", "r²SCAN+rVV10 force constants by finite differences in the DFT code (4 atoms): 358 s on 8 vCPUs (AMD EPYC 9755).", "search for paths from an adatom's other sides with the learned potential PET-MAD and D3(BJ) (68 atoms): 670 s on 16 vCPUs (AMD EPYC).", "relaxations with a learned potential, and not DFT (68 atoms): 1 s on one shared H100.", "r²SCAN+rVV10 rough relaxation of a proposed saddle across its mode in the DFT code, with the learned potential PET-MAD choosing the steps, 6 runs (68 atoms): 930 to 2,132 s each on 16 vCPUs (AMD EPYC 9755).", "r²SCAN+rVV10 rough relaxation of a proposed minimum in the DFT code, with the learned potential PET-MAD choosing the steps, 4 runs (68 atoms): 853 to 1,914 s each on 16 vCPUs (AMD EPYC 9755).", "rev-vdW-DF2 single points on 5 structures in the DFT code, with a search for lower electronic states (68 atoms): 2,433 s on 16 vCPUs (AMD EPYC 9755).", "RPBE single points on 5 structures in the DFT code, with a search for lower electronic states (68 atoms): 2,945 s on 16 vCPUs (Intel Xeon Platinum 8259CL)."]}